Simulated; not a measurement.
{"step": "Al(CH3CH(CH2)CH3)3Cl* → Al(CH3CH(CH2)CH3)2Cl* + CH3CH(CH2)CH3*", "abbreviations": {"CH3CH(CH2)CH3": "isobutyl, C4H9"}, "face": "Ni₂Al₃(10-11)", "about": "Part of a network of reactions for the thermal atomic layer deposition of Ni2Al3 on itself. The slab was cut from the crystal at rev-vdW-DF2's lattice (a = 4.023, c = 4.895 Å), and is 8.5 Å thick, with its lowest 56% of atoms held and Al outermost. In rev-vdW-DF2 it had the lowest surface energy of 27 endings of 9 low-index faces that aren't polar, each in its smallest cell, at chemical potentials midway between those of the film's equilibria with its two neighbouring solids. In rev-vdW-DF2's tests of this slab with Cl, CO and an adatom, a finer k-mesh than the energies' moved an energy of adsorption by up to 0.01 eV (0.9%), a wider cell (where the site was the same) by 0.01 eV (0.9%), and more held layers by 0.04 eV (2.9%), where the percentages are of those energies' mean size.", "method": "Plane-wave PAW DFT in our DFT code. rev-vdW-DF2 made the structures and vibrations, from starts that learned potentials proposed, and r²SCAN+rVV10, optB88-vdW and RPBE are single points on those structures. optB88-vdW is close kin to rev-vdW-DF2, so their agreement shows little, and RPBE has no dispersion, so it binds large fragments too weakly. A star marks what is adsorbed. Each fragment is alone in its cell on a clean face, where a film that grows is crowded and rough. Energies are electronic, with no zero-point energy unless they say so. The slab is Al96Ni48, with its lowest 80 atoms held, in a cell of 1.93 nm² by 30 Å, with a dipole correction. Its k-mesh is 2×2 shifted for structures and 3×3 for energies, which are extrapolated from a Gaussian smearing of 0.2 eV. Each energy had a search for lower electronic states. rev-vdW-DF2's also tested for a magnet, and the other methods have spin only where it found one. Wavenumbers are with the slab held still, so by the reduced mass the stretch of a bond to one of its atoms is too low, by up to about half where that atom is much the lighter. Reactants and products are each at their lowest found, and apart, from runs that aren't among those timed here. Atoms count as bonded within 1.22 times the sum of their covalent radii plus 0.1 Å, and hollows of different stacking aren't told apart.", "search": "The learned potential PET-MAD began 18 scans and 40 guesses with the bonds half made, and refined the lowest, which it also tried at 24 other places. Another learned potential climbed from 32 copies of the lowest tops. DFT tried 3 of the lowest paths, and a lower one may exist. Moves between sites and conformers are taken to be faster than the step. One calculator jumped between all these structures, which is the likely cause of any warning on its trajectory's energy.", "known_errors": ["Against 15 barriers of small molecules on Ru, Rh, Ir and NiAl, derived from measurements (three are those of functionals that match molecular beams, one of them RPBE), the mean absolute error was 0.41 eV (46% of the mean size) in rev-vdW-DF2, 0.50 (55%) in r²SCAN+rVV10, 0.35 (39%) in optB88-vdW and 0.16 (18%) in RPBE. On average rev-vdW-DF2 put the 7 from the gas 0.56 eV (77%) too low, the 5 splittings on the surface 0.29 eV (31%) too low and the 3 recombinations 0.28 eV (22%) too high. In rev-vdW-DF2, 29 differences between them of over 0.2 eV (0.87 on average) were 58% off, and 86% had the right sign. So rev-vdW-DF2 missed our pass mark (0.2 eV and 25%, with differences under 50% off and 85% right in sign). RPBE met it. Trends between faces are barely tested. No measured case had a halogen, a precursor or a large ligand, or was on Mo or a silicide.", "In all 26 whole reactions that were checked against tabulated enthalpies (of metal halides, carbonyls and RuO₄), all four methods put the way from the gaseous precursor to the film too far uphill, by a mean 1.6 to 1.9 eV a molecule (47% to 57% of the mean size). Their spread doesn't show this error, and how it's shared among the steps is unknown.", "A random 162 steps were searched again on PET-MAD alone, about three times as hard and from another seed. In rev-vdW-DF2 its top was over 0.1 eV lower (about 14% of a typical barrier) in 24, and that much higher in 11. Only 10 of the lower ones were converged saddles that lead to the products, and those were at most 0.5 eV lower.", "As a test of the program alone, VASP made r²SCAN+rVV10 single points on the same structures for 1099 steps of smaller fragments without spin. Its barriers differed from our DFT code's by a mean 0.004 eV (0.6% of their mean size), and by at most 0.03."], "outcome": "The top is a saddle that was converged on DFT's forces, with a negative curvature along its mode. DFT relaxations from its two sides gave the structures before and after it. Those could stop at 0.05 eV/Å, so either may be a shelf and no true minimum.", "reaction_energy_eV": {"rev-vdW-DF2": -0.86, "r²SCAN+rVV10": -0.87, "optB88-vdW": -0.84, "RPBE": -0.64, "range": "0.23 eV, 29% of their mean size (0.03 eV without RPBE)", "signs": "agree"}, "in_rev-vdW-DF2": {"apart": {"Al(CH3CH(CH2)CH3)3Cl*": "Cl to 1 Al", "Al(CH3CH(CH2)CH3)2Cl*": "Al to 1 Al; Cl to 1 Al", "CH3CH(CH2)CH3*": "C to 1 Al"}, "along_the_path": {"before": {"eV_against_the_top_on_the_structures_mesh": -0.26, "parting_Al1–C15_Å": 2.48, "bonded": "C to 1 Al; Cl to 1 Al"}, "top": {"eV_against_the_top_on_the_structures_mesh": 0.0, "parting_Al1–C15_Å": 3.16, "bonded": "C to 1 Al; Cl to 1 Al"}, "after": {"eV_against_the_top_on_the_structures_mesh": -0.67, "parting_Al1–C15_Å": 4.0, "bonded": "Al to 2 Al; C to 1 Al; Cl to 1 Al"}}, "at_the_top": {"bonds_to_the_slab_Å": {"C15–Al(s)": [2.05], "Cl41–Al(s)": [2.5]}, "own_bonds_Å": {"Al1–C2": 1.97, "C2–C5": 1.54, "C5–C7": 1.53, "C5–C11": 1.53, "C15–C18": 1.54, "C18–C20": 1.53, "C18–C24": 1.53, "Al1–C28": 1.99, "C28–C31": 1.54, "C31–C33": 1.53, "C31–C37": 1.53, "Al1–Cl41": 2.27}, "bader_charge_e": -1.03, "bader_charges_e": {"Al1": 2.12, "C2": -0.68, "C5": 0.09, "C7": 0.02, "C11": 0.03, "C15": -0.64, "C18": 0.09, "C20": 0.02, "C24": 0.01, "C28": -0.69, "C31": 0.08, "C33": 0.02, "C37": 0.02, "Cl41": -0.9}, "work_function_eV": {"clean": 3.88, "with_it": 3.56}, "largest_move_of_a_slab_atom_Å": 0.53, "wavenumbers_cm-1": "46i 13 24 33 37 44 51 55 59 64 75 79 93 103 119 127 136 150 186 211 232 235 245 248 254 271 276 331 332 355 360 377 388 406 408 415 515 591 638 658 671 675 789 800 806 892 897 899 929 931 936 937 940 942 969 978 993 996 1031 1052 1116 1129 1144 1146 1160 1166 1178 1181 1191 1289 1289 1299 1304 1309 1312 1342 1346 1350 1356 1361 1369 1374 1379 1391 1418 1425 1426 1430 1433 1434 1441 1442 1443 1450 1450 1456 2798 2855 2879 2886 2890 2893 2898 2903 2905 2907 2910 2913 2918 2930 2952 2959 2965 2971 2973 2978 2989 2990 2992 2996 2998 2999 3002", "structure_Å": "Al1 0.00 0.00 3.42; C2 -0.94 -0.19 5.14; H3 -1.26 -1.23 5.30; H4 -1.88 0.40 5.07; C5 -0.14 0.29 6.36; H6 0.71 -0.40 6.52; C7 0.44 1.70 6.15; H8 0.98 2.05 7.04; H9 -0.36 2.42 5.94; H10 1.15 1.73 5.30; C11 -1.00 0.25 7.63; H12 -1.86 0.94 7.53; H13 -1.40 -0.75 7.80; H14 -0.43 0.55 8.52; C15 -2.72 -1.23 2.38; H16 -1.75 -1.76 2.54; H17 -2.52 -0.14 2.51; C18 -3.72 -1.68 3.46; H19 -3.22 -1.59 4.44; C20 -4.11 -3.15 3.31; H21 -3.23 -3.81 3.25; H22 -4.71 -3.30 2.39; H23 -4.73 -3.49 4.16; C24 -4.95 -0.78 3.51; H25 -5.54 -0.86 2.58; H26 -4.67 0.28 3.63; H27 -5.61 -1.06 4.35; C28 1.90 -0.52 3.14; H29 2.44 0.43 2.97; H30 1.98 -1.10 2.20; C31 2.57 -1.35 4.25; H32 2.48 -0.80 5.21; C33 4.07 -1.52 3.95; H34 4.21 -2.07 3.01; H35 4.57 -2.09 4.75; H36 4.57 -0.54 3.85; C37 1.90 -2.71 4.40; H38 2.38 -3.32 5.19; H39 0.83 -2.62 4.65; H40 1.97 -3.28 3.45; Cl41 -0.60 2.00 2.53; Al(s) -2.89 -1.42 0.35; Al(s) -0.37 1.68 0.07"}}, "notes": ["Whatever has over nine atoms other than H is in a wider cell than the rest. Each energy is taken against its own cell's clean slab."], "run_times": ["a search for a fragment's poses with the learned potential PET-MAD (185 atoms): 1,570 s on 16 vCPUs (AMD EPYC).", "a search for a step's saddles with the learned potential PET-MAD (185 atoms): 3,277 s on 16 vCPUs (AMD EPYC).", "rev-vdW-DF2 search for a saddle and its ends in our DFT code, with the learned potential PET-MAD choosing the steps, 2 runs (185 atoms): 2,523 to 17,015 s each on 16 vCPUs (AMD EPYC, Intel Xeon).", "rev-vdW-DF2 relaxation of a slab in our DFT code (144 atoms): 128 s on 16 vCPUs (Intel Xeon).", "a run of our DFT code that needed more memory, 2 runs (144 to 185 atoms): 221 to 572 s each on 16 vCPUs (AMD EPYC, Intel Xeon).", "rev-vdW-DF2 single point on a slab in our DFT code, with a search for lower electronic states, 2 runs (144 to 185 atoms): 306 to 515 s each on 32 vCPUs (AMD EPYC).", "r²SCAN+rVV10 single point on a slab in our DFT code, with a search for lower electronic states, 2 runs (144 to 185 atoms): 364 to 381 s each on 16 vCPUs (AMD EPYC, Intel Xeon).", "optB88-vdW single point on a slab in our DFT code, with a search for lower electronic states, 2 runs (144 to 185 atoms): 281 to 301 s each on 16 vCPUs (Intel Xeon).", "RPBE single point on a slab in our DFT code, with a search for lower electronic states, 2 runs (144 to 185 atoms): 168 to 268 s each on 16 vCPUs (Intel Xeon).", "rev-vdW-DF2 single point on a slab in our DFT code, with a search for lower electronic states (144 atoms): 91 s on 16 vCPUs (Intel Xeon).", "searches for saddles and their ends with a learned potential, and not DFT (185 atoms): 23 s on one shared H100.", "rev-vdW-DF2 force constants of an adsorbate by finite differences in our DFT code, 7 runs (185 atoms): 1,382 to 4,890 s each on 16 vCPUs (AMD EPYC, Intel Xeon)."]}